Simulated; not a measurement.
{"series": "addition to dangling bonds, as the site's atoms change (reaction: SnCl₂(g) → SnCl₂*; crystal: Si; face: (001)-2×1; cover of the other sites: none; site: the two atoms of one dimer)", "what_changes": "the site's atoms", "about": "These values are gathered from the members' own records, and the series may have further members that aren't given here. A pair of members is compared in the methods that have both. The methods disagree on it if two put it in opposite orders, each by more than any stated margin, and it's otherwise too close to tell if one is within that margin. Signs are counted likewise. A percentage is null where the mean size is within the margin. Agreement between methods doesn't show that they're right.", "quantities": [{"quantity": "the largest rise on the whole way from the reactants to the products, any desorption included, in eV", "methods_and_checks": ["Plane-wave PAW DFT on slabs in the DFT code, with no zero-point terms. A learned potential proposed the structures, r²SCAN+rVV10 converged them, and any other method is a single point on those. This sort of step missed our check against measurements. Against the measured activation energy of acetylene's sticking on Si(001), with zero-point terms added and the lowest of our mechanisms, r²SCAN+rVV10 was 0.50 eV too low (311% of its size). On the same structures the error was 0.48 eV (302%) in HSE06-D3(BJ), 0.41 eV (255%) in rev-vdW-DF2, 0.01 eV (6%) in RPBE. An apparent activation energy of sticking is only a rough measure of the saddle's energy from the gas. RPBE has no dispersion term, so can put a state that dispersion binds, as it does a large adsorbed molecule, far too high. The methods' agreement is therefore also counted without it."], "members": [{"member": "at the two atoms of one dimer (bare Ge and bare Ge)", "note": "No saddle was found.", "r²SCAN+rVV10": 0.0}, {"member": "at the two atoms of one dimer (bare Si and bare Si)", "note": "No saddle was found. Its own record lists a doubt.", "r²SCAN+rVV10": 0.0}]}]}